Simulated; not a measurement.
{"formula": "Au2TiAl", "space_group": "P4/mmm", "property": "Mössbauer parameters", "of": {"nucleus": "197Au"}, "method": {"name": "r²SCAN", "program": "dft", "known_error": "Those of linear gold(I) were 11 to 38% too small, and those of square-planar gold(III) up to 1.9 mm/s off, most of all where the measured one is near zero. These runs use the DFT code's usual PAW data, as the ground state did."}, "notes": ["The hyperfine field rests on the calculated magnetic order, leaves out its orbital and dipolar parts, which can be as large, and isn't given as a value. It has hardly been tested at this nucleus, and may be several times off.", "Spin–orbit coupling is left out, which can move the gradients at and beside Au. In our tests it moved some heavy elements' by next to nothing, and Bi's in Bi₂Se₃ by over half.", "The gradients are those of the magnetic state, whose order, uneven filling of the orbitals or slight distortion can give a site a gradient or an asymmetry that the structure's symmetry forbids.", "The line was fitted to shifts from −1.47 to +2.45 mm/s, so one outside that range may be further off.", "The remaining notes are on the crystal's structure and ground state.", "r²SCAN can give a metal moments that are too large, or that the real one lacks, and can choose the wrong order."], "caution": "The crystal's structure or ground state is in some doubt; see the notes after the results.", "values": {"sites": {"Au": {"isomer_shift_mm_per_s": null, "quadrupole_splitting_mm_per_s": -0.26, "Vzz_1e21_V_per_m2": -2.48, "asymmetry": 0, "Vzz_axis": "along c", "contact_hyperfine_field_T": null}}}, "structure": {"cell": {"a": 3.066, "c": 7.009}, "sites": [["Au", "2g", 0, 0, 0.2666], ["Ti", "1c", 0.5, 0.5, 0], ["Al", "1d", 0.5, 0.5, 0.5]], "relaxed_in": "r²SCAN", "starting_structure": "a calculated one from the Alexandria database"}, "ground_state": {"method": "r²SCAN", "program": "dft", "energy_above_hull_meV_per_atom": 63, "magnetic_order": "ferromagnetic", "kind_of_order_is_decided_in_this_method": false}, "notes_on_the_results": {"notes": ["The parameters are for atoms at rest. Velocities are for the γ ray of 77.3 keV. The splitting has the sign of eQVzz, for the ground level's tabulated quadrupole moment Q of +547 mb (Stone, IAEA, INDC(NDS)-0833, 2021).", "At Au the isomer shift comes out as +4.15 mm/s.", "At Au the calculation gives a contact hyperfine field of −60.0 T, counted as positive along the crystal's net spin moment.", "By Löwdin's projections in the DFT code, Au's d orbitals hold 9.59 electrons, and dxy + dx²−y² − (dxz + dyz)/2 − dz² is +0.01, with z along the axis of Vzz. These counts move charge from anions to cations, so they compare only between sites with like neighbours, and to about 0.03 electron. A positive imbalance makes Vzz more positive, but uneven p orbitals, which aren't counted, often outweigh it.", "The isomer shift is against a source in Pt, from the density at the nucleus by a straight line that is fitted to the measured shifts of 12 sites. It misses those by nearly a fifth of their range, so the shift isn't given as a value.", "The remaining notes are on the crystal's structure and ground state.", "Another structure of this formula, one from the Materials Project in space group Fm-3m, lies 22 meV per atom below the crystal.", "The magnetic order is undecided, since the lowest states are too close to rank with confidence."]}, "run_times": {"this_property": ["r²SCAN single point with electric field gradients (4 atoms, 14,872 k-points, spin-polarised): 46 s on 16 vCPUs (Intel Xeon).", "r²SCAN single point with electric field gradients on a coarser k-mesh as a check (4 atoms, 5,776 k-points, spin-polarised): 43 s on 4 vCPUs (Intel Xeon).", "r²SCAN single point (4 atoms, 3,456 k-points, spin-polarised): 59 s on 4 vCPUs (AMD EPYC).", "Together these used 19 vCPU-minutes."]}}